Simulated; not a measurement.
{"formula": "Ti4Mo3Pd", "space_group": "Pmmm", "property": "plasma frequency and Fermi velocity", "method": {"name": "r²SCAN", "program": "The DFT code and BoltzTraP2 26.3.1", "known_error": "In our tests on 28 metals, its plasma frequencies missed the measured ones by 13% in the median and were mostly too high, most of all in the magnets Fe and FeSn, at 1.7 and 2.6 times the measured."}, "notes": ["BoltzTraP2 interpolated the bands from 1881 irreducible k-points. The sums over the Fermi surface are at 300 K, without spin–orbit coupling. The plasma frequency is Drude's, unscreened. All electrons are taken to have one mean free path λ, which isn't calculated. Correlations that make electrons heavier are left out."], "structure": {"cell": {"a": 3.156, "b": 4.533, "c": 8.725}, "sites": [["Ti", "1a", 0, 0, 0], ["Ti", "1c", 0, 0, 0.5], ["Ti", "2r", 0, 0.5, 0.2451], ["Mo", "1f", 0.5, 0.5, 0], ["Mo", "2s", 0.5, 0, 0.2528], ["Pd", "1h", 0.5, 0.5, 0.5]], "relaxed_in": "r²SCAN", "starting_structure": "a calculated one from the Alexandria database"}, "values": {"plasma_frequency_eV": 5.36, "rms_fermi_velocity_1e5_m_per_s": 4.09, "resistivity_times_mean_free_path_1e-16_ohm_m2": 7.53, "lowest_plasma_frequency_eV": 4.15, "highest_plasma_frequency_eV": 6.49, "resistivity_times_mean_free_path_along_best_axis_1e-16_ohm_m2": 5.45, "resistivity_times_mean_free_path_along_worst_axis_1e-16_ohm_m2": 11.6}, "ground_state": {"method": "r²SCAN", "program": "dft", "energy_above_hull_meV_per_atom": 53, "magnetic_order": "none"}, "notes_on_the_results": {"notes": ["The plasma frequency is 6.49 eV along a, 5.19 along b and 4.15 along c, with a root mean square of 5.36. On their own k-mesh, these sums have 1.02 states per eV and atom at the Fermi level.", "The resistivity times λ is 5.45 × 10⁻¹⁶ Ω m² along a, 7.79 along b and 11.6 along c, with a harmonic mean of 7.53."]}, "run_times": {"this_property": ["r²SCAN single point with band energies (8 atoms, 378 k-points, bands at 120 k-points): 18 s on 4 vCPUs (AMD EPYC).", "r²SCAN single point with band energies, 7 runs (8 atoms, 378 k-points): from 10 s (bands at 320 k-points) to 16 s (bands at 940 k-points) on 16 vCPUs (AMD EPYC), summing to 90 s.", "BoltzTraP2, band interpolation and Boltzmann transport, 4 runs (8 atoms, 10 bands): from 5 s (120 irreducible k-points) to 19 s (1,881 irreducible k-points) on 4 vCPUs (AMD EPYC), summing to 37 s.", "Together these used 28 vCPU-minutes."]}}